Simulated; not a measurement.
{"formula": "BaZnBiF", "space_group": "P4/nmm", "property": "lattice thermal conductivity", "of": {"temperature_K": 300}, "method": {"name": "harmonic phonons by finite displacements in r²SCAN+rVV10", "program": "Our DFT code for the forces and phonopy 4.13 for the interpolation, with our own scripts for the force constants and sums", "known_error": "In our tests of r²SCAN, 11 of 136 crystals with a measured structure had an imaginary mode, and in 7 crystals whose lowest mode was at 20i to 73i cm⁻¹, VASP's lay within 9 cm⁻¹ of it."}, "notes": ["The electrons are smeared by 0.15 eV, which weakens any anomaly that comes from the Fermi surface.", "In a metal an imaginary mode can depend on the functional: in our test on a compound without moments, one of about 70i cm⁻¹ in r²SCAN was a real 75 in PBEsol.", "The k-points can move a metal's low modes far: in our tests a denser mesh raised one by half in one metal, and made a large imaginary one real in another.", "The vibrations are calculated without spin–orbit coupling, which can shift them with such heavy atoms."], "caution": "The crystal's structure or ground state is in some doubt; see the notes after the results.", "structure": {"origin_choice": 2, "cell": {"a": 4.509, "c": 9.664}, "sites": [["Ba", "2c", 0.25, 0.25, 0.3545], ["Zn", "2a", 0.75, 0.25, 0], ["Bi", "2c", 0.25, 0.25, 0.8257], ["F", "2b", 0.75, 0.25, 0.5]], "relaxed_in": "r²SCAN+rVV10", "starting_structure": "a calculated one, made by putting other elements into a structure from the Materials Project or the Crystallography Open Database and relaxing it with the learned potential PET-OMat"}, "values": {"conductivity_W_per_m_K": null}, "ground_state": {"method": "r²SCAN+rVV10", "program": "our DFT code", "energy_above_hull_meV_per_atom": 0, "magnetic_order": "none"}, "notes_on_the_results": {"notes": ["No conductivity was calculated, since the Boltzmann equation needs every phonon to be real.", "There are imaginary modes at 1 of the 6 wavevectors that were calculated. The lowest calculated mode is 23i cm⁻¹ at Z. It has 63% of its kinetic energy on Bi, 22% on Ba and 12% on Zn, and moves the atoms mostly perpendicular to c. Bi moves furthest. So the crystal, as calculated, would probably distort at 0 K, unless zero-point motion prevents it. Heat can make such a structure stable, which harmonic phonons can't show.", "The remaining notes are on the crystal's structure and ground state.", "The ground state's bands, in r²SCAN+rVV10, touch or overlap only slightly, and that functional can close a real gap.", "Spin–orbit coupling takes the ground state's density of states at the Fermi level from 0.07 to 0.05 per eV per atom."]}, "run_times": {"this_property": ["Our DFT code, r²SCAN+rVV10 single point (8 atoms, 512 k-points): 23 s on 4 vCPUs (AMD EPYC).", "Our DFT code, r²SCAN+rVV10 single point, 27 runs: from 14 s (8 atoms, 1,152 k-points) to 2.0 min (16 atoms, 576 k-points) on 16 vCPUs (AMD EPYC), summing to 21 min.", "phonopy, phonon spectrum and thermal properties from given force constants (8 atoms): 1 s on 4 vCPUs (AMD EPYC).", "phonopy, phonon density of states from given force constants (8 atoms): 2 s on 4 vCPUs (AMD EPYC).", "Together these used 5.6 vCPU-hours."]}}